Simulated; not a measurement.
{"material": "Al₃Sc(111) on LaOBr(001) (matlockite structure)", "family": "metal films on oxides and halides", "design": {"metal": "Al3Sc(111)", "substrate": "LaOBr(001)"}, "interface": "Al₃Sc(111) on LaOBr(001) (matlockite structure)", "metal_structure": "L1₂", "model": "A clean film on a clean face, at 0 K. It is strained to a common cell with at least six of its atoms to a layer, and never to a smaller one or a multiple of that, even where the two lattices match, so it usually meets the face at many different sites. The work of adhesion is the work to part them, or twice the metal's surface energy if that is less. The contact angle follows from it by the Young–Dupré equation.", "method": "r²SCAN+rVV10 with PAW, in the DFT code. The learned potential PET-MAD searched for the face's reconstruction and the film's placing, and DFT relaxed the lowest that it found, with the ceramic's lower half held and the film's outer layers rigid. There is no dipole correction. Each material's crystal, the ceramic's surface energy and the metal's were calculated once beforehand, and aren't among this design's timed runs. The crystals are from the DFT code, and a surface energy whose method isn't given above is from the DFT code.", "check_against_measurements": {"summary": "The work of adhesion was compared with published wetting, mostly read at second hand (Harding 1970, Ogino 1973, Li 1992, Gladkikh 2015, and others). Nearly all is of liquid drops, whose works were divided by 0.78, the median ratio of the liquids' measured tensions to the calculated surface energies. On 46 pairs, changes were 0.73 J/m² off, against 0.84 for predicting none, but changes of substrate alone were no better than predicting none, and Fe, Co and Ni on silica came out about 1 J/m² too low. So the least change is supported only for a change of metal. A single contact angle, fitted to all pairs, does better, at 0.60. Pairs that reacted in the laboratory were left out, though some are allowed here, such as Ti on MgO. The angle was not scored, and the height and the barrier are unchecked. Three pairs that were found later, on Y₂O₃ and BaTiO₃, were missed by 0.4 to 0.6 J/m², and leave those figures nearly as they are. Only 16 of the listed crystals were compared, so the rest are unchecked, as are films of Sb, Bi and compounds.", "properties": {"work of adhesion": {"bar": "missed, with an error in a change of 0.73 J/m² where at most 0.45 was allowed, and 73% of signs right where 80% were needed", "least_change_taken_as_resolved": "0.8 J/m²"}}, "failed": {"a work of adhesion's change between two substrates": "an error in a change of 0.68 J/m², against a bar of 0.45 and 0.60 for predicting no change"}}, "warnings": ["The film is perfectly ordered, and none of its elements is let gather at a face. Its contact angle is only formal."], "work_of_adhesion_J_per_m2": 0.29, "work_to_part_J_per_m2": 0.29, "work_to_part_before_sides_relax_J_per_m2": 0.32, "work_to_part_by_PET_MAD_J_per_m2": 0.14, "given_back_as_sides_relax_J_per_m2": {"film": 0.01, "ceramic": 0.02}, "contact_angle_degrees": 144, "metal_surface_energy_J_per_m2": 1.5, "ceramic_surface_energy_mean_of_both_faces_J_per_m2": 0.23, "first_layer_above_highest_ceramic_atom_angstrom": 3.18, "first_layer_to_nearest_ceramic_atom": {"Al–Br": {"least_angstrom": 3.39, "mean_angstrom": 3.76, "film_atoms": 9, "film_atoms_near_the_least": 3, "near_means_within_angstrom": 0.35}, "Al–La": {"least_angstrom": 4.81, "mean_angstrom": 5.15, "film_atoms": 9, "film_atoms_near_the_least": 5, "near_means_within_angstrom": 0.35}, "Al–O": {"least_angstrom": 6.03, "mean_angstrom": 6.18, "film_atoms": 9, "film_atoms_near_the_least": 8, "near_means_within_angstrom": 0.35}, "Sc–Br": {"least_angstrom": 3.23, "mean_angstrom": 3.69, "film_atoms": 3, "film_atoms_near_the_least": 2, "near_means_within_angstrom": 0.35}, "Sc–La": {"least_angstrom": 5.13, "mean_angstrom": 5.25, "film_atoms": 3, "film_atoms_near_the_least": 3, "near_means_within_angstrom": 0.35}, "Sc–O": {"least_angstrom": 6.23, "mean_angstrom": 6.36, "film_atoms": 3, "film_atoms_near_the_least": 3, "near_means_within_angstrom": 0.35}}, "in_the_top_angstrom_of_a_cell_of_the_bare_face": "1 Br", "area_angstrom2": 85.8, "film_principal_strains": [0.0157, -0.0227], "angle_as_laid_between_film_shortest_in_plane_bond_and_face_shortest_repeat_degrees": 14.0, "k_mesh": [5, 2, 1], "electron_barrier_with_HSE06_edges_eV": 1.41, "ceramic_HSE06_gap_on_its_mesh_eV": 5.19, "barrier_range_over_the_middle_atoms_eV": 0.09, "barrier_definition": "The bulk's HSE06 conduction edge, lined up on the electrostatic potential at the slab's middle atoms, less the slab's r²SCAN+rVV10 Fermi level. The range is the span of those atoms' line-ups. That span is between single sites of a thin, relaxed slab, and isn't the mean's error. In 173 test designs the innermost atoms alone moved the mean by at most about 0.25 eV.", "crystals": ["LaOBr is indexed in P4/nmm, with a = 4.143 Å, c = 7.410 Å, as DFT relaxed it. It started from the Crystallography Open Database's entry 1530049, which PET-MAD relaxed first.", "Al₃Sc is indexed in Pm-3m, with a = 4.079 Å, as DFT relaxed it. It started from the Materials Project's entry mp-2121, which PET-MAD relaxed first."], "structure_relaxed_by_PET_MAD": {"cell_angstrom": [[4.143, 4.143, 0.0], [-12.43, 8.287, 0.0], [0.0, 0.0, 34.342]], "elements": ["Br", "Br", "Br", "Br", "Br", "La", "La", "La", "La", "La", "O", "O", "O", "O", "O", "O", "O", "O", "O", "O", "La", "La", "La", "La", "La", "Br", "Br", "Br", "Br", "Br", "Br", "Br", "Br", "Br", "Br", "La", "La", "La", "La", "La", "O", "O", "O", "O", "O", "O", "O", "O", "O", "O", "La", "La", "La", "La", "La", "Br", "Br", "Br", "Br", "Br", "Al", "Al", "Al", "Al", "Al", "Al", "Al", "Al", "Al", "Sc", "Sc", "Sc", "Al", "Al", "Al", "Al", "Al", "Al", "Al", "Al", "Al", "Sc", "Sc", "Sc", "Al", "Al", "Al", "Al", "Al", "Al", "Al", "Al", "Al", "Sc", "Sc", "Sc", "Al", "Al", "Al", "Al", "Al", "Al", "Al", "Al", "Al", "Sc", "Sc", "Sc"], "positions_angstrom": [[-6.217, 8.285, 5.5], [-2.073, 4.141, 5.5], [-2.073, 8.285, 5.5], [-10.36, 8.285, 5.5], [2.07, 4.141, 5.5], [-8.289, 10.357, 7.087], [-4.145, 6.213, 7.087], [-8.289, 6.213, 7.087], [-0.002, 2.07, 7.087], [-0.002, 6.213, 7.087], [-8.289, 8.285, 8.278], [-4.146, 4.142, 8.278], [-4.146, 8.285, 8.278], [4.141, 4.142, 8.278], [-0.002, 4.142, 8.278], [-6.217, 10.357, 8.278], [-2.074, 6.214, 8.278], [-6.217, 6.214, 8.278], [2.07, 2.07, 8.278], [-2.074, 2.07, 8.278], [-6.217, 8.285, 9.472], [-2.074, 4.142, 9.472], [-2.074, 8.285, 9.472], [-10.36, 8.285, 9.472], [2.07, 4.142, 9.472], [-8.287, 10.359, 10.97], [-4.143, 6.215, 10.97], [-8.287, 6.215, 10.97], [0.0, 2.072, 10.97], [0.0, 6.215, 10.97], [-6.237, 8.304, 13.13], [-2.06, 4.129, 13.044], [-6.236, 4.16, 13.062], [-10.341, 8.264, 13.144], [2.108, 4.103, 13.084], [-8.274, 10.34, 14.63], [-4.145, 6.212, 14.518], [-8.29, 6.214, 14.604], [0.017, 2.05, 14.546], [0.013, 6.2, 14.468], [-8.279, 8.274, 15.908], [-4.134, 4.121, 15.701], [-4.136, 8.283, 15.786], [4.155, 4.129, 15.832], [0.018, 4.136, 15.729], [-6.205, 10.348, 15.906], [-2.049, 6.205, 15.7], [-6.213, 6.205, 15.787], [2.083, 2.057, 15.83], [-2.065, 2.052, 15.729], [-6.164, 8.232, 16.996], [-2.069, 4.14, 16.865], [-2.03, 8.242, 16.936], [-10.381, 8.305, 17.019], [2.045, 4.167, 16.962], [-8.416, 10.461, 18.753], [-4.057, 6.13, 18.43], [-8.077, 5.987, 18.748], [-0.095, 2.169, 18.54], [0.001, 6.217, 18.557], [-6.751, 12.887, 21.662], [-13.695, 19.83, 21.677], [-12.296, 14.277, 21.634], [-4.043, 12.199, 21.791], [-15.105, 14.972, 21.663], [-9.585, 13.559, 21.673], [-6.067, 10.177, 21.792], [-12.987, 17.099, 21.668], [-7.43, 15.717, 21.668], [-8.825, 10.817, 21.65], [-15.769, 17.758, 21.622], [-10.224, 16.351, 21.777], [-10.012, 12.0, 24.06], [-4.482, 10.614, 24.09], [-11.404, 17.536, 24.081], [-7.244, 11.321, 24.076], [-14.15, 18.217, 24.049], [-12.755, 12.694, 24.089], [-5.192, 13.376, 24.074], [-16.231, 16.136, 24.047], [-10.709, 14.74, 24.088], [-7.95, 14.079, 24.122], [-6.565, 8.552, 24.19], [-13.46, 15.446, 24.136], [-7.718, 9.706, 26.486], [-14.623, 16.612, 26.486], [-9.099, 15.23, 26.486], [-6.336, 14.54, 26.486], [-17.386, 17.302, 26.486], [-11.861, 15.921, 26.486], [-8.408, 12.468, 26.486], [-15.314, 19.374, 26.486], [-13.933, 13.849, 26.486], [-5.646, 11.778, 26.486], [-12.552, 18.683, 26.486], [-11.17, 13.159, 26.486], [-6.797, 12.928, 28.842], [-13.703, 19.834, 28.842], [-12.322, 14.31, 28.842], [-4.035, 12.238, 28.842], [-15.084, 15.0, 28.842], [-9.559, 13.619, 28.842], [-6.106, 10.166, 28.842], [-13.012, 17.072, 28.842], [-7.488, 15.691, 28.842], [-8.869, 10.857, 28.842], [-15.774, 17.762, 28.842], [-10.25, 16.381, 28.842]]}, "structure_relaxed_by_DFT": {"cell_angstrom": [[4.143, 4.143, 0.0], [-12.43, 8.287, 0.0], [0.0, 0.0, 34.342]], "elements": ["Br", "Br", "Br", "Br", "Br", "La", "La", "La", "La", "La", "O", "O", "O", "O", "O", "O", "O", "O", "O", "O", "La", "La", "La", "La", "La", "Br", "Br", "Br", "Br", "Br", "Br", "Br", "Br", "Br", "Br", "La", "La", "La", "La", "La", "O", "O", "O", "O", "O", "O", "O", "O", "O", "O", "La", "La", "La", "La", "La", "Br", "Br", "Br", "Br", "Br", "Al", "Al", "Al", "Al", "Al", "Al", "Al", "Al", "Al", "Sc", "Sc", "Sc", "Al", "Al", "Al", "Al", "Al", "Al", "Al", "Al", "Al", "Sc", "Sc", "Sc", "Al", "Al", "Al", "Al", "Al", "Al", "Al", "Al", "Al", "Sc", "Sc", "Sc", "Al", "Al", "Al", "Al", "Al", "Al", "Al", "Al", "Al", "Sc", "Sc", "Sc"], "positions_angstrom": [[-6.217, 8.285, 5.5], [-2.073, 4.141, 5.5], [-2.073, 8.285, 5.5], [-10.36, 8.285, 5.5], [2.07, 4.141, 5.5], [-8.289, 10.357, 7.087], [-4.145, 6.213, 7.087], [-8.289, 6.213, 7.087], [-0.002, 2.07, 7.087], [-0.002, 6.213, 7.087], [-8.289, 8.285, 8.278], [-4.146, 4.142, 8.278], [-4.146, 8.285, 8.278], [4.141, 4.142, 8.278], [-0.002, 4.142, 8.278], [-6.217, 10.357, 8.278], [-2.074, 6.214, 8.278], [-6.217, 6.214, 8.278], [2.07, 2.07, 8.278], [-2.074, 2.07, 8.278], [-6.217, 8.285, 9.472], [-2.074, 4.142, 9.472], [-2.074, 8.285, 9.472], [-10.36, 8.285, 9.472], [2.07, 4.142, 9.472], [-8.287, 10.359, 10.97], [-4.143, 6.215, 10.97], [-8.287, 6.215, 10.97], [0.0, 2.072, 10.97], [0.0, 6.215, 10.97], [-6.237, 8.308, 13.036], [-2.063, 4.135, 12.976], [-6.236, 4.164, 12.99], [-10.347, 8.274, 13.048], [2.099, 4.115, 13.01], [-8.278, 10.348, 14.563], [-4.153, 6.224, 14.469], [-8.3, 6.227, 14.544], [0.016, 2.055, 14.502], [0.006, 6.209, 14.436], [-8.289, 8.286, 15.796], [-4.143, 4.138, 15.622], [-4.152, 8.292, 15.69], [4.153, 4.133, 15.736], [0.008, 4.141, 15.648], [-6.217, 10.358, 15.796], [-2.066, 6.214, 15.622], [-6.222, 6.222, 15.69], [2.081, 2.061, 15.736], [-2.07, 2.064, 15.648], [-6.186, 8.256, 16.932], [-2.076, 4.148, 16.812], [-2.051, 8.265, 16.851], [-10.374, 8.301, 16.959], [2.05, 4.164, 16.887], [-8.366, 10.428, 18.597], [-4.1, 6.171, 18.327], [-8.179, 6.1, 18.536], [-0.054, 2.125, 18.396], [-0.011, 6.229, 18.37], [-6.777, 12.943, 21.714], [-13.702, 19.867, 21.728], [-12.304, 14.321, 21.749], [-4.063, 12.233, 21.828], [-15.11, 15.002, 21.749], [-9.594, 13.618, 21.761], [-6.066, 10.231, 21.827], [-12.982, 17.136, 21.75], [-7.453, 15.762, 21.762], [-8.841, 10.865, 21.758], [-15.768, 17.792, 21.795], [-10.232, 16.397, 21.939], [-10.024, 12.047, 24.158], [-4.504, 10.669, 24.182], [-11.421, 17.586, 24.199], [-7.232, 11.37, 24.156], [-14.137, 18.27, 24.157], [-12.741, 12.747, 24.204], [-5.204, 13.401, 24.157], [-16.247, 16.162, 24.159], [-10.724, 14.766, 24.206], [-7.956, 14.123, 24.219], [-6.572, 8.595, 24.254], [-13.472, 15.495, 24.23], [-7.725, 9.745, 26.58], [-14.63, 16.651, 26.58], [-9.106, 15.27, 26.58], [-6.343, 14.579, 26.58], [-17.393, 17.341, 26.58], [-11.868, 15.96, 26.58], [-8.415, 12.507, 26.58], [-15.321, 19.413, 26.58], [-13.94, 13.888, 26.58], [-5.653, 11.817, 26.58], [-12.559, 18.722, 26.58], [-11.177, 13.198, 26.58], [-6.804, 12.968, 28.935], [-13.71, 19.873, 28.935], [-12.328, 14.349, 28.935], [-4.042, 12.277, 28.935], [-15.091, 15.039, 28.935], [-9.566, 13.658, 28.935], [-6.113, 10.205, 28.935], [-13.019, 17.111, 28.935], [-7.494, 15.73, 28.935], [-8.876, 10.896, 28.935], [-15.781, 17.802, 28.935], [-10.257, 16.42, 28.935]]}, "run_times": ["search of a film's placings with PET-MAD (108 atoms): 53 s on 16 vCPUs (Intel Xeon).", "r²SCAN+rVV10 relaxation of a slab, 5 runs (48 to 108 atoms): 41 to 293 s each on 16 vCPUs (AMD EPYC, Intel Xeon).", "r²SCAN+rVV10 relaxation of a joined cell (108 atoms): 435 s on 16 vCPUs (AMD EPYC).", "r²SCAN+rVV10 relaxation of a bare slab, 2 runs (60 atoms): 125 to 158 s each on 16 vCPUs (AMD EPYC, Intel Xeon).", "r²SCAN+rVV10 relaxation of a bare film in the DFT code, 2 runs (48 atoms): 53 s each on 16 vCPUs (AMD EPYC).", "r²SCAN+rVV10 single point of a crystal (6 atoms): 7 s on 16 vCPUs (AMD EPYC).", "HSE06 single point of a crystal (6 atoms): 12 s on 16 vCPUs (AMD EPYC).", "r²SCAN+rVV10 single point of a joined cell (108 atoms): 79 s on 16 vCPUs (AMD EPYC)."]}